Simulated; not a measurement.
{"property": "capture of carriers at a defect's level", "host": "monoclinic HfO₂", "formula": "HfO2", "space_group": "P2_1/c", "defect": "C on a site of O next to an interstitial Cu", "symbol": "C_O–Cu_i", "level": "(+3/+2)", "lies_on": "site 2 of O's 2 kinds (3 Hf at a mean 2.08 Å in the crystal)", "method": "Every value is calculated by DFT, and not measured, in our plane-wave PAW DFT code. Each is under its method's name: the screened hybrid HSE06; DD-r²SCAN, which is r²SCAN with a share of 1/ε∞ = 0.22 of unscreened exact exchange; the middle-range hybrid HISS; or plain r²SCAN, whose gap is too narrow. The cell has 144 sites, on r²SCAN's lattice, with one mean-value k-point and smooth cutoffs centred on 510 eV (HSE06 and HISS) and 540 eV (DD-r²SCAN and r²SCAN). Each charge's start came from a search of many sites, shapes and spins in r²SCAN and HSE06, on an earlier build. HSE06 relaxed those starts. To find two states that a downhill path joins, one charge's structure is then given the other charge and relaxed. Each method relaxed both states at those spins, and followed each along the line through the minima, with closed shells kept unpolarised. Lower electronic states were searched for at both minima's structures, and not at the other points. The points take a looser SCF tolerance than the default, which moved a test's energy by under 0.2 meV. Where the carrier leaves its orbital on the defect, the difference of the two curves is extended as a straight line. Levels have Kumagai and Oba's correction (Phys. Rev. B 89, 195205), and count from that method's own band edges. The ions beyond the cell are added, as a second vibration that a point charge displaces, to the relaxation energies, Huang–Rhys factors, light, barriers and cross-sections. Cross-sections follow Alkauskas, Yan and Van de Walle (Phys. Rev. B 90, 075202), on each method's anharmonic curves. All take HSE06's electron–phonon coupling with the bands within 26 meV of the edge, uncorrected for the cell's charge, and a point charge's Sommerfeld factor at HSE06's harmonic mean mass. That analysis is by our own code. There is no spin–orbit coupling, dispersion term, vibrational entropy or narrowing of the gap by vibrations.", "lab_check": {"result": "This kind missed most of the marks that were set before it was compared with measurements. Only its levels passed. The figures are HSE06's, mostly for Si, Ge and GaN, and no gate oxide or silicon nitride was checked.", "levels": "Passed in HSE06 and DD-r²SCAN, and missed in the other two. 55 of 57 were found, and missed by 0.13 eV on average (10% of the gap), and by up to 0.67. DD-r²SCAN's missed by 0.13, HISS's by 0.18 and r²SCAN's by 0.28. Differences within a host missed by 0.14 eV, which is 90% of their mean size, though those over 0.2 eV had the right sign in 93% of pairs. The only three in oxides (Ga₂O₃ and ZnO) were all about 0.4 eV too shallow (34 to 71% of their depth). HSE06's gaps of GaN and AlN are 8% too narrow, and the other hybrids' 5 to 16% too wide. Oxides' gaps may be further off.", "relaxation_energies": "Missed. 20 were too large by 0.17 eV on average (53% of the measured mean), as an offset and not a factor, and the other hybrids' were larger still. In GaN about 0.07 eV of that comes from how the measured ones are defined. Changes within a host were good to 28%, and those over 0.1 eV had the right sign in 96% of pairs. Ten phonon energies were 37% too low, largely as they leave out the ions beyond the cell.", "light": "Missed. All 16 energies were too low, by 0.45 eV on average (17%; DD-r²SCAN's missed by 12% and HISS's by 11%) and by up to 1.3 in ZnO, though changes over 0.2 eV within a host all had the right sign. Ten widths in GaN were within 11% on average, but their order was unreliable.", "cross_sections": "Missed badly. 30 of 44 got a value. The 16 that release under three times their relaxation energy were off by a median factor of 10, and by up to 10⁵. The other 14 were off by a median factor of about 6,000, and by up to 10¹⁰ or more, nearly all too low, as were all 7 at attractive centres.", "barriers": "Missed. The cross-sections' own had a value for only 11, which missed by 0.02 eV on average, or as much as their size. Of the 16 classical barriers on the curves, 8 were under 0.1 eV, and the rest were 0.12 to 2.3 eV. So a high barrier or a small cross-section here doesn't show that the real capture is slow."}, "known_error": "A random sample, of 69 levels of 25 defects, was repeated in HSE06 in a cell about twice as large, at one k-point. In gaps over 2 eV the levels moved by 0.3% of the gap on average, the relaxation energies by 1.5% of their mean and the barriers by 5% of theirs. In narrower gaps those were 1.3%, 7% and 27%, the last mostly in a few cases. Cross-sections typically moved under twofold, but at worst by over 10⁵ (in Ge). By the later, fuller set of those repeats, about one in nine distances between the minima, and one in seven Huang–Rhys factors, moved by 10% or more. Searching 26 crossings in all coordinates changed their barriers by about 20% of their mean, and lowered 5 by over 0.1 eV. In a small cell, VASP's HSE06 repeated 172 sums of the two relaxation energies to 0.3% of their mean in the wider gaps, and to 0.5% in the narrower. In one more it ended in another electronic state, and was 55% higher. A barrier that rests on an extended curve is rough. Searching 61 defects again, with three times the random moves, found a lower state at 7 of their 183 stable charges (4%).", "definitions": "Q is the mass-weighted distance along the straight line from the higher charge's minimum (x = 0) to the lower's (x = 1). A charge's relaxation energy is its energy at the other's structure above its own minimum. Its phonon energy is from the cell's curvature along Q about that minimum, and its Huang–Rhys factor counts the phonons in its relaxation. A barrier on the curves is the least classical energy at which the two states meet, with the carrier at its band's edge. Tunnelling or a crossing off the line can make a real activation energy far lower, and a repulsive centre's field adds to it. Marcus's is (released − λ)²/4λ, for the mean relaxation energy λ, where the two are within twofold. A capture is inverted if it releases more than the final charge's relaxation energy. Light's energies are vertical ones, between the level and that band's edge. They're given where they lie in the gap and both charges keep the carrier on the defect, and don't show that it glows. A width is at half height, for a Gaussian. It takes one vibration along the line for all those in the cell, and so is narrower than they would give wherever soft and stiff ones both take part. A cross-section is for direct capture by many phonons alone, into one final structure, and is the coefficient over √(3kT/m), with the density-of-states mass. It leaves out capture through excited or hydrogen-like states, other vibrations, Auger capture and light, so a real one can be far larger. The carrier is taken to be in its band, though many oxides trap holes by themselves. A host's atom between the sites, with an empty site beside it, has sometimes just swung aside by about 1 Å, with its bonds whole. A small v is a vacancy.", "notes_with_values_in_HSE06_unless_they_name_another_method": ["In this host HSE06 traps a hole with no defect, about 0.11 eV from its band's edge. So a defect binds one only by as much as its level is deeper than that.", "Some of these results are doubtful; see the notes after them."], "band_gap_eV": {"HSE06": 5.72, "DD-r²SCAN": 6.58, "HISS": 6.58, "r²SCAN": 4.59}, "level_above_valence_band_eV": {"HSE06": 4.35, "DD-r²SCAN": 4.84, "HISS": 5.06, "r²SCAN": 3.47}, "distance_between_the_minima_u½Å": {"HSE06": 2.65, "DD-r²SCAN": 2.71, "HISS": 2.61, "r²SCAN": 2.74}, "longest_move_of_an_atom_Å": {"HSE06": 0.16, "DD-r²SCAN": 0.16, "HISS": 0.14, "r²SCAN": 0.2}, "part_of_each_relaxation_energy_from_ions_beyond_the_cell_eV": 0.28, "states": [{"charge": 3, "net_spin_μB": 0, "structure_in_HSE06": "One O lies between the sites, with 1 C at 1.45 Å, 2 Hf at 2.12 to 2.22 Å and 4 O at 2.37 to 2.71 Å. One C lies 0.90 Å from a 3-fold site of O, with 2 O at 1.45 to 1.47 Å, 1 Cu at 2.07 Å and 3 Hf at 2.30 to 2.64 Å. A 3-fold site of O is empty, 1.05 Å from the O, 4.00 Å from the Cu and 2.47 Å from the C.", "relaxation_energy_eV": {"HSE06": 1.06, "DD-r²SCAN": 1.12, "HISS": 1.15, "r²SCAN": 0.98}, "phonon_energy_meV": {"HSE06": 31, "DD-r²SCAN": 31, "HISS": 33, "r²SCAN": 29}, "Huang_Rhys_factor": {"HSE06": 29.0, "DD-r²SCAN": 30.0, "HISS": 30.0, "r²SCAN": 28.0}}, {"charge": 2, "net_spin_μB": 1, "structure_in_HSE06": "One O lies between the sites, with 1 C at 1.47 Å, 2 Hf at 2.13 to 2.19 Å and 4 O at 2.41 to 2.71 Å. One Cu lies between the sites, with 4 O at 1.96 to 2.53 Å, 1 C at 2.11 Å and 4 Hf at 2.52 to 2.77 Å. One C lies 0.94 Å from a 3-fold site of O, with 2 O at 1.47 Å, 1 Cu at 2.11 Å and 3 Hf at 2.31 to 2.65 Å. A 3-fold site of O is empty, 1.00 Å from the O, 3.96 Å from the Cu and 2.45 Å from the C.", "relaxation_energy_eV": {"HSE06": 1.0, "DD-r²SCAN": 1.06, "HISS": 1.09, "r²SCAN": 0.9}, "phonon_energy_meV": {"HSE06": 31, "DD-r²SCAN": 31, "HISS": 33, "r²SCAN": 28}, "Huang_Rhys_factor": {"HSE06": 27.0, "DD-r²SCAN": 28.0, "HISS": 28.0, "r²SCAN": 25.0}}], "electron_capture": {"reaction": "C_O–Cu_i(+3) + e⁻ → C_O–Cu_i(+2)", "centre": "attractive", "energy_released_eV": {"HSE06": 1.37, "DD-r²SCAN": 1.74, "HISS": 1.51, "r²SCAN": 1.11}, "barrier_rests_on_an_extended_curve_in": "HSE06, DD-r²SCAN, HISS and r²SCAN", "barrier_on_the_curves_eV": {"HSE06": 0.04, "HISS": 0.05, "r²SCAN": 0.02}, "Marcus's_barrier_eV": {"HSE06": 0.03, "DD-r²SCAN": 0.1, "HISS": 0.03, "r²SCAN": 0.01}, "emitted_light_eV": {"HSE06": 0.38, "DD-r²SCAN": 0.68, "HISS": 0.42, "r²SCAN": 0.22}, "its_width_at_0_K_eV": {"DD-r²SCAN": 0.48}, "absorbed_light_that_frees_the_carrier_eV": {"HSE06": 2.43, "DD-r²SCAN": 2.86, "HISS": 2.66, "r²SCAN": 2.1}, "doubts_on_the_cross_section": "A value over 2.7e-14 cm² passes what s-wave scattering allows at 300 K, so it only shows that the capture is very fast.", "direct_multiphonon_cross_section_at_300_K_cm²": {"HSE06": 1.5e-13, "DD-r²SCAN": 1.9e-14, "HISS": 1.3e-13, "r²SCAN": 3.3e-13}, "its_range_among_the_hybrids_in_decades": 0.9, "in_HSE06": {"coupling_eV_per_u½Å": 0.026, "coupling_taken_at": "C_O–Cu_i(+2)", "Sommerfeld_factor_at_300_K": 31.0, "coefficient_at_300_K_cm³_per_s": 1.4e-06, "cross_section_cm²": {"150 K": 2.4e-13, "450 K": 1.2e-13}, "its_activation_energy_near_300_K_eV": -0.01}}, "hole_capture": {"reaction": "C_O–Cu_i(+2) + h⁺ → C_O–Cu_i(+3)", "centre": "repulsive", "energy_released_eV": {"HSE06": 4.35, "DD-r²SCAN": 4.84, "HISS": 5.06, "r²SCAN": 3.47}, "barrier_on_the_curves_eV": {"HSE06": "over 2.5", "DD-r²SCAN": "over 2.5", "HISS": "over 2.5"}, "Marcus's_barrier_eV": {"HSE06": "over 2.5", "DD-r²SCAN": "over 2.5", "HISS": "over 2.5", "r²SCAN": 1.71}, "emitted_light_eV": {"HSE06": 3.29, "DD-r²SCAN": 3.72, "HISS": 3.91, "r²SCAN": 2.49}, "its_width_at_0_K_eV": {"HSE06": 0.51, "DD-r²SCAN": 0.52, "HISS": 0.53, "r²SCAN": 0.48}, "absorbed_light_that_frees_the_carrier_eV": {"HSE06": 5.34, "DD-r²SCAN": 5.9, "HISS": 6.16, "r²SCAN": 4.37}, "doubts_on_the_cross_section": "In HSE06 the capture releases over three times its relaxation energy, where one vibration gives far too little, and other routes usually take over. A point charge overstates the repulsion of so heavy or weakly screened a carrier.", "direct_multiphonon_cross_section_at_300_K_cm²": {"HSE06": "under 1e-24", "DD-r²SCAN": "under 1e-24", "HISS": "under 1e-24", "r²SCAN": "under 1e-24"}, "in_HSE06": {"coupling_eV_per_u½Å": 0.0098, "coupling_taken_at": "C_O–Cu_i(+3)", "Sommerfeld_factor_at_300_K": 6.9e-06}}, "agreement_between_methods": {"the_level_lies": {"in the gap's upper half": "HSE06, DD-r²SCAN, HISS and r²SCAN"}, "the_lower_barrier_on_the_curves_is": {"the electron's": "HSE06, DD-r²SCAN, HISS and r²SCAN"}, "the_electron's_capture_is": {"inverted": "HSE06, DD-r²SCAN, HISS and r²SCAN"}, "the_hole's_capture_is": {"inverted": "HSE06, DD-r²SCAN, HISS and r²SCAN"}, "range_of_λ_among_the_hybrids_as_percent_of_its_mean": 9}, "atoms_in_HSE06": {"orbital_that_takes_the_carrier": "By Löwdin's projections at x = 0.5 and one k-point, which can make like atoms differ, it has 25% on Hf5 (mostly d), 14% on Cu1 (mostly s), 12% on Hf7 (mostly d), 8% on Hf6 (mostly d) and 5% on C1 (mostly p), and 6% on the half of the atoms that is furthest from the defect.", "bonds_and_near_distances_that_change_most_Å_from_+3_to_+2": ["O4–Cu1 2.209 → 2.451", "O7–Cu1 2.426 → 2.535", "Hf10–O8 2.230 → 2.134", "O7–Hf9 2.200 → 2.108", "Hf1–Cu1 2.844 → 2.771", "O9–Hf5 2.057 → 2.124"], "columns": "atom | place at x = 0, in Å from the defect's middle | move to x = 1, in Å | moments at x = 0 and 1, in μB | Bader charges likewise", "nearest_atoms": ["Cu1 | -0.67 1.20 1.79 | -0.02 0.05 -0.08 | 0.00 0.19 | 0.45 0.15", "C1 | 0.31 -0.26 0.70 | 0.02 -0.04 -0.03 | 0.00 0.05 | 0.14 0.11", "O1 | 0.16 -0.52 -0.72 | 0.02 -0.01 -0.05 | 0.00 0.02 | -1.26 -1.25", "O2 | 0.37 -1.54 1.41 | 0.02 -0.03 -0.01 | 0.00 0.02 | -1.25 -1.25", "O3 | 0.31 2.92 1.82 | 0.01 0.02 -0.02 | 0.00 0.00 | -1.35 -1.35", "Hf1 | -1.06 1.19 -1.03 | -0.01 -0.01 -0.01 | 0.00 0.00 | 2.71 2.71", "Hf2 | 2.01 -1.53 -1.42 | 0.00 0.00 -0.01 | 0.00 0.01 | 2.78 2.78", "O4 | -0.70 -0.34 3.37 | -0.03 -0.13 0.08 | 0.00 0.04 | -1.34 -1.35", "Hf3 | -0.60 -1.17 -3.78 | 0.00 -0.01 0.00 | 0.00 0.00 | 2.75 2.75", "Hf4 | 1.75 1.51 1.07 | -0.01 -0.02 -0.01 | 0.00 0.00 | 2.63 2.61", "O5 | -1.90 0.02 -2.64 | 0.00 0.00 -0.01 | 0.00 0.00 | -1.41 -1.41", "Hf5 | -1.70 -1.17 1.55 | 0.01 0.10 0.04 | 0.00 0.21 | 2.62 2.50", "O6 | 1.14 -2.06 -3.26 | 0.00 -0.01 -0.01 | 0.00 0.00 | -1.37 -1.37", "O7 | -2.46 2.52 2.75 | -0.07 0.09 0.04 | 0.00 0.05 | -1.41 -1.41", "Hf6 | -1.90 1.09 4.27 | 0.01 -0.01 -0.07 | 0.00 0.08 | 2.75 2.71", "O8 | -3.08 0.04 2.58 | -0.12 -0.03 0.06 | 0.00 0.06 | -1.39 -1.41", "Hf7 | -3.69 1.52 1.13 | 0.07 -0.01 0.03 | 0.00 0.11 | 2.77 2.71", "O9 | -2.12 -2.59 0.12 | 0.00 0.03 0.01 | 0.00 0.01 | -1.40 -1.40", "Hf8 | 1.06 -1.39 3.72 | 0.00 -0.02 0.01 | 0.00 0.01 | 2.78 2.77", "Hf9 | -4.06 3.67 3.73 | -0.02 0.00 0.01 | 0.00 0.01 | 2.78 2.77", "Hf10 | -4.11 -1.54 3.77 | 0.00 -0.01 0.01 | 0.00 0.01 | 2.78 2.77"]}, "curves_in_HSE06": {"columns": "x | Q in u½Å | the cell's energy in eV above its own minimum, of C_O–Cu_i(+3) | of C_O–Cu_i(+2). Brackets mark a point that the curve leaves out, as one charge's electrons are changing their state there or before it, and a dash one that wasn't obtained.", "points": ["-1.73 | -4.58 | 2.627 | –", "-1.29 | -3.43 | 1.416 | –", "-0.86 | -2.28 | 0.609 | –", "-0.42 | -1.12 | 0.144 | (1.168)", "0.00 | 0.00 | 0.000 | 0.713", "0.25 | 0.66 | 0.049 | 0.416", "0.50 | 1.33 | 0.196 | 0.190", "0.75 | 1.99 | 0.438 | 0.048", "1.00 | 2.65 | 0.774 | 0.000", "1.43 | 3.79 | 1.565 | 0.147", "1.86 | 4.93 | 2.636 | 0.606", "2.30 | 6.09 | 3.996 | 1.403", "2.76 | 7.32 | 5.712 | 2.595"]}, "host_crystal": {"primitive_cell_Å": ["5.1136 0.0000 -0.0068", "0.0000 5.1816 0.0000", "-0.8647 0.0000 5.2237"], "supercell_matrix": [[-1, 2, -1], [1, 2, 1], [2, -1, -1]], "nearest_image_Å": 12.4, "means_over_directions_in_r²SCAN": {"optical_permittivity": 4.55, "static_permittivity": 17.6, "mean_longitudinal_optical_phonon_meV": 83}, "masses_of_one_band_and_valley_in_HSE06": {"electron": {"density_of_states": 1.6, "harmonic_mean": 1.3}, "hole": {"density_of_states": 3.1, "harmonic_mean": 2.7}}}, "notes_on_the_results": {"notes_with_values_in_HSE06_unless_they_name_another_method": ["C_O–Cu_i(+3) is never the lowest charge (a negative U), by at least 0.10 eV: +4 and +2 are equal at 2.53 eV from the valence band's edge.", "In the search for starts C_O–Cu_i(+3) had another spin within 0.1 eV, so its spin is undecided.", "This C_O–Cu_i(+2) lies 1.92 eV above the lowest that was found at that charge, and so is metastable. The level between the two charges' lowest states is at 2.43 eV from the valence band's edge."]}, "run_times": ["HSE06 relaxation and search for lower electronic states in our DFT code, 4 runs (145 atoms): 32 to 66 s each on one H100.", "HSE06 in our DFT code: both charges' relaxations, the points of both curves, and the searches for lower electronic states (145 atoms): 240 s on one H100.", "HSE06 relaxation of the perfect supercell, and band edges in the primitive cell, in our DFT code (144 atoms): 19 s on one H200.", "HSE06 electron–phonon couplings with the band edges in our DFT code (145 atoms): 172 s on one H100.", "DD-r²SCAN in our DFT code: both charges' relaxations, the points of both curves, and the searches for lower electronic states (145 atoms): 303 s on one H100.", "DD-r²SCAN relaxation of the perfect supercell, and band edges in the primitive cell, in our DFT code (144 atoms): 17 s on one H200.", "HISS in our DFT code: both charges' relaxations, the points of both curves, and the searches for lower electronic states (145 atoms): 299 s on one H100.", "HISS relaxation of the perfect supercell, and band edges in the primitive cell, in our DFT code (144 atoms): 49 s on one H200.", "r²SCAN in our DFT code: both charges' relaxations, the points of both curves, and the searches for lower electronic states (145 atoms): 1,498 s on 32 vCPUs (AMD EPYC 9755).", "r²SCAN relaxation of the perfect supercell, and band edges in the primitive cell, in our DFT code (144 atoms): 20 s on 32 vCPUs (AMD EPYC)."]}